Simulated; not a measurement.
{"formula": "HgZn2S3", "space_group": "Fdd2", "property": "vacancy", "of": {"defect": "Zn vacancy", "site": ["Zn", "8a", 0, 0, 0.9994], "charge": 0}, "method": {"name": "r²SCAN supercell, relaxed in a fixed cell", "program": "dft", "known_error": "In 25 pure metals the vacancy's energy was 0.3 eV from the measured one on average and up to 1.1 eV off, and five vacancies other than O's in compounds with a gap were 0.2 to 1.1 eV too low; no alloy or metallic compound was checked, and of magnetic compounds only two oxides, whose O vacancies were 0.3 and 0.9 eV too high."}, "notes": ["It is in a supercell of 72 atoms that repeats every 11.1 Å.", "In the compound the chemical potential of Zn is at most its element's, and wherever it is lower, the vacancy costs less by as much.", "Only the neutral defect was calculated, though in a crystal with a gap a charged one may cost less.", "An element's sites are numbered in the order in which the structure lists them.", "The values leave out spin–orbit coupling.", "The remaining notes are on the crystal's structure and ground state.", "The gap in r²SCAN is typically 20 to 30% too narrow, by our tests."], "structure": {"cell": {"a": 7.88, "b": 23.652, "c": 11.056}, "sites": [["Hg", "16b", 0.0033, 0.1707, 0], ["Zn", "8a", 0, 0, 0.4993], ["Zn", "8a", 0, 0, 0.9994], ["Zn", "16b", 0.0003, 0.165, 0.4996], ["S", "16b", 0.0012, 0.2584, 0.1338], ["S", "16b", 0.0161, 0.4207, 0.6224], ["S", "16b", 0.0174, 0.0824, 0.617]], "relaxed_in": "r²SCAN", "starting_structure": "a calculated one from the Alexandria database"}, "values": {"formation_energy_with_its_atom_put_in_its_element_eV": 3.81, "element_as": "hcp Zn (space group P6_3/mmc)", "change_of_net_moment_muB": 0.0}, "ground_state": {"method": "r²SCAN", "program": "dft", "energy_above_hull_meV_per_atom": 21, "magnetic_order": "none"}, "notes_on_the_results": {"notes": ["Of the sites that DFT relaxed, the cheapest is Zn2. With no atom moved, it would take 4.55 eV in a run without spin, and perhaps far less with spin.", "Relaxing moves the nearest atoms: 4 S by 0.02 to 0.54 Å inwards. The only distance that shortens by 0.4 Å or more, to under 3.6 Å, is S–S, from 3.76 to 2.10 Å.", "The crystal's gap in r²SCAN is 1.46 eV, and the vacancy leaves no level deep in it, and no free electrons or holes.", "A learned potential (PET-OMat) gave DFT its first guesses. It also pushed the atoms around this vacancy to look for other minima, and the lowest that it reached in that way led DFT to the form that counts. Such a search can miss a still lower one. 12 further starting structures for DFT had a new bond between two of the vacancy's anions. Those gave no clearly lower form. Also relaxed: Zn3 from a starting structure with bonded anions, 0.12 eV higher (its largest move is S's 0.91 Å and its shortest new contact is S–S at 2.12 Å); Zn2 from a starting structure with bonded anions, 0.20 eV higher (its largest move is S's 1.22 Å and its shortest new contact is S–S at 2.10 Å); Zn3 from a starting structure with bonded anions, 0.23 eV higher (its largest move is S's 0.93 Å and its shortest new contact is S–S at 2.11 Å); Zn1 from a starting structure with bonded anions, 0.32 eV higher; Zn2 from a starting structure with bonded anions, 0.35 eV higher; Zn2 from its first guess, 0.35 eV higher; Zn1 from its first guess, 0.37 eV higher; Zn3 from a starting structure with bonded anions, 0.37 eV higher; Zn3 from its first guess, 0.38 eV higher; Zn3 from a starting structure with bonded anions, 0.40 eV higher; Zn1 from a starting structure with bonded anions, 0.48 eV higher; Zn2 from a starting structure with bonded anions, 0.54 eV higher; and 2 more."]}, "run_times": {"this_property": ["The learned potential PET-OMat, relaxations of a supercell with a vacancy (71 atoms, 3 defect positions): 41 s on 16 vCPUs (AMD EPYC).", "r²SCAN relaxation in a fixed cell, 18 runs (4 k-points): from 13 s (71 atoms, 4 steps) to 67 s (71 atoms, 6 steps) on 16 vCPUs, summing to 11 min.", "r²SCAN single point, 38 runs: from 16 s (71 atoms, 4 k-points, spin-polarised) to 84 s (71 atoms, 3×3×3 k-mesh) on 16 vCPUs, summing to 27 min.", "r²SCAN single point (24 atoms, 12 k-points): 29 s on 4 vCPUs (Intel Xeon).", "Together these used 10 vCPU-hours.", "Its runs, timed or not, include those on the perfect crystal, but not any shared ones behind its element's energy."]}}